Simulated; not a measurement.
{"step": "SiH3N(CH3)2* → SiH2N(CH3)2* + H*", "covered_by": "CH3O*, 12 in the cell, or 7.9 a nm²", "face": "TaSi₂(10-12)", "about": "Part of a network of reactions for the thermal atomic layer deposition of TaSi2 on itself. The slab was cut from the crystal at rev-vdW-DF2's lattice (a = 4.800, c = 6.586 Å), and is 7.6 Å thick, with its lowest 52% of atoms held and Si outermost. In rev-vdW-DF2 it had the lowest surface energy of 24 endings of 6 low-index faces that aren't polar, each in its smallest cell, at chemical potentials midway between those of the film's equilibria with its two neighbouring solids. In rev-vdW-DF2's tests of this slab with Cl, CO and an adatom, a finer k-mesh than the energies' moved an energy of adsorption by up to 0.009 eV (0.6%), a wider cell (where the site was the same) by 0.01 eV (0.7%), and more held layers by 0.06 eV (3.8%), where the percentages are of those energies' mean size.", "method": "Plane-wave PAW DFT in our DFT code. rev-vdW-DF2 made the structures and vibrations, from starts that learned potentials proposed, and r²SCAN+rVV10, optB88-vdW and RPBE are single points on those structures. optB88-vdW is close kin to rev-vdW-DF2, so their agreement shows little. RPBE has no dispersion, so it binds large fragments too weakly, to the slab and to each other. A star marks what is adsorbed. Energies are electronic, with no zero-point energy unless they say so. PET-MAD ran with D3 dispersion. The slab is Ta27Si60, with its lowest 45 atoms held, in a cell of 1.53 nm² by 25 Å, with a dipole correction. Its k-mesh is 2×2 shifted for structures and 3×3 shifted for energies, which are extrapolated from a Gaussian smearing of 0.2 eV. Each energy had a search for lower electronic states. rev-vdW-DF2's also tested for a magnet, and the other methods have spin only where it found one. In a bond or a structure the slab's atoms are marked (s) and the layer's (l), and z is from the slab's highest atom under the layer alone. Atoms count as bonded within 1.22 times the sum of their covalent radii plus 0.1 Å, and hollows of different stacking aren't told apart. Wavenumbers are with the slab held still, so by the reduced mass the stretch of a bond to one of its atoms is too low, by up to about half where that atom is much the lighter. The layer is held still too, so the stretch of a heavy atom's bond to one of its light atoms can be several times too low. The layer's copies are spectators, and whatever the equation names is added to them. Every structure has that same count, which stay whole on the slab but are arranged anew, and its energy is taken against the layer alone, as its own search arranged it, which needn't be the lowest way. What is added can squeeze the spectators into the rest of a small cell, which can cost more than on a wide face at this coverage. Only a metal atom that is added, bare or in a complex, may bond to spectators, and not if one of its ligands is their like. Any other bond to one counts as another species, and so as another step. Whether such a layer would form, or last at a process's temperature, isn't tested here. Each reactant and product is at its lowest found, in a cell of its own with the whole layer. But SiH3N(CH3)2* was sought by landing the free molecule, so a lower form may lie behind a barrier. A path may pass through such a form, and the values still count from the given one.", "the_layer_alone_in_rev-vdW-DF2": {"copies_by_their_bonds": {"O to 1 Si and 1 Ta": 7, "O to 1 Si": 5}, "it_rebuilds_the_face": "It moves atoms of the slab by up to about 1.5 Å."}, "search": "The learned potential PET-MAD began 18 scans and 40 guesses with the bonds half made, tried tops in 80 further arrangements of the spectators, and refined the lowest. DFT tried 3 of its lowest paths, and a lower one may exist. Moves between sites, of the spectators too, are taken to be faster than the step.", "known_errors": ["Against 15 barriers of small molecules on Ru, Rh, Ir and NiAl, derived from measurements (three are those of functionals that match molecular beams, one of them RPBE), the mean absolute error was 0.41 eV (46% of the mean size) in rev-vdW-DF2, 0.50 (55%) in r²SCAN+rVV10, 0.35 (39%) in optB88-vdW and 0.16 (18%) in RPBE. On average rev-vdW-DF2 put the 7 from the gas 0.56 eV (77%) too low, the 5 splittings on the surface 0.29 eV (31%) too low and the 3 recombinations 0.28 eV (22%) too high. In rev-vdW-DF2, 29 differences between them of over 0.2 eV (0.87 on average) were 58% off, and 86% had the right sign. So rev-vdW-DF2 missed our pass mark (0.2 eV and 25%, with differences under 50% off and 85% right in sign). RPBE met it. Trends between faces are barely tested. No measured case had a halogen, a precursor or a large ligand, or was on Mo or a silicide.", "That check is of clean faces. Among spectators only two values were checked, water's binding among O on Ru and CO's barrier to burning among O on Rh (with 0.44 of a layer, against the measured 0.5), and the mean absolute error was 0.18 eV (20% of the mean size) in rev-vdW-DF2, 0.33 (37%) in r²SCAN+rVV10, 0.18 (21%) in optB88-vdW and 0.27 (30%) in RPBE. These are too few for a pass.", "A lower arrangement may exist. A fragment that is no step's reactant has seldom had such a start.", "Of 161 random states and tops on covered faces, a search twice as long from another seed found one lower by over 0.1 eV for 29 (18%), by 1.12 eV at most, and only a higher one for 25. It found one for 1 of the 2 that had none.", "In 14 random cases with no spin in the narrower cells, VASP's r²SCAN+rVV10 gave the saddles' heights over their two ends within 0.008 eV of this program's on average (1.0% of their mean size), and 0.04 eV at worst."], "outcome": "The top is a saddle that was converged on DFT's forces, with a negative curvature along its mode. DFT relaxations from its two sides gave the structures before and after it. Those could stop at 0.05 eV/Å, so either may be a shelf and no true minimum.", "top_above_the_free_molecule_eV": {"covered": {"r²SCAN+rVV10": -0.16, "optB88-vdW": 0.44, "RPBE": 2.38, "signs": "differ"}, "clean": {"rev-vdW-DF2": -1.55, "r²SCAN+rVV10": -1.73, "optB88-vdW": -1.36, "RPBE": -0.38}}, "rise_of_the_top_from_the_clean_face_eV": {"r²SCAN+rVV10": 1.57, "RPBE": 2.77, "signs": "agree"}, "in_rev-vdW-DF2": {"apart": {"H*": "H to 1 Si and 1 Ta"}, "along_the_path": {"before": {"eV_against_the_top_on_the_structures_mesh": -0.05, "parting_Si10–H13_Å": 1.76, "bonded": "N to 1 Si; Si to 1 Si and 2 Ta; H to 1 Ta (×2)"}, "top": {"eV_against_the_top_on_the_structures_mesh": 0.0, "parting_Si10–H13_Å": 2.19, "bonded": "N to 1 Si; Si to 1 Si and 2 Ta; H to 1 Ta (×2)"}, "after": {"eV_against_the_top_on_the_structures_mesh": -0.03, "parting_Si10–H13_Å": 2.62, "bonded": "N to 1 Si; Si to 1 Si and 2 Ta; H to 1 Ta; H to 1 Si and 1 Ta"}}, "at_the_top": {"bonds_to_the_slab_Å": {"N5–Si(s)": [2.02], "Si10–Si(s)": [2.47], "Si10–Ta(s)": [2.54, 2.63], "H11–Ta(s)": [1.87], "H13–Ta(s)": [1.82]}, "own_bonds_Å": {"C1–N5": 1.47, "N5–C6": 1.47, "N5–Si10": 1.89, "Si10–H11": 1.71, "Si10–H12": 1.49}, "bader_charge_e": -0.91, "bader_charges_e": {"C1": 0.28, "N5": -1.47, "C6": 0.31, "Si10": 1.45}, "work_function_eV": {"the_layer_alone": 3.07, "with_it": 2.77}, "wavenumbers_cm-1": "284i 149 172 187 197 218 280 282 321 340 389 423 476 578 630 740 820 911 1036 1085 1101 1135 1148 1204 1389 1417 1431 1438 1457 1463 1583 1733 2199 2899 2905 2983 2985 3051 3073", "to_the_nearest_spectators_Å": ["H12–H(l) 1.92", "H12–H(l) 1.95", "H3–O(l) 2.01"]}}, "notes": ["In rev-vdW-DF2 the reactant's state has a rearranged layer and slab, which by themselves lie 0.50 eV below those against which the top is taken. The path wasn't joined to it, so no energy or rate is taken from that state."], "notes_on_the_results": {"doubts": ["H*, with the layer, moves an atom of the slab by about 1.41 Å, so it doesn't simply lie on the face as that was cut.", "The top, with the layer, moves an atom of the slab by about 1.31 Å, so it doesn't simply lie on the face as that was cut."]}, "run_times": ["a search for a fragment's layers with the learned potential PET-MAD (197 atoms): 11,168 s on 16 vCPUs (AMD EPYC).", "anneals by molecular dynamics, and relaxations with a learned potential, and not DFT (147 atoms): 72 s on one shared H100.", "relaxations with a learned potential, and not DFT (147 atoms): 4 s on one shared H100.", "rev-vdW-DF2 relaxation of a slab in our DFT code, 5 runs (147 atoms): 308 to 552 s each on 16 vCPUs (AMD EPYC, Intel Xeon).", "rev-vdW-DF2 single point on a slab in our DFT code, with a search for lower electronic states, 3 runs (147 to 160 atoms): 45 to 1,451 s each on 16 vCPUs (AMD EPYC, Intel Xeon).", "a search for a fragment's poses with the learned potential PET-MAD (100 atoms): 940 s on 16 vCPUs (AMD EPYC).", "a search for a step's saddles with the learned potential PET-MAD, 2 runs (100 to 160 atoms): 692 to 1,836 s each on 16 vCPUs (AMD EPYC, Intel Xeon).", "a search for a fragment's poses among spectators with the learned potential PET-MAD (160 atoms): 4,009 s on 16 vCPUs (Intel Xeon).", "rev-vdW-DF2 search for a saddle and its ends in our DFT code, with the learned potential PET-MAD choosing the steps (160 atoms): 1,265 s on 16 vCPUs (Intel Xeon).", "r²SCAN+rVV10 single point on a slab in our DFT code, with a search for lower electronic states, 2 runs (147 to 160 atoms): 166 to 237 s each on 16 vCPUs (AMD EPYC).", "optB88-vdW single point on a slab in our DFT code, with a search for lower electronic states, 2 runs (147 to 160 atoms): 59 to 154 s each on 16 vCPUs (AMD EPYC).", "RPBE single point on a slab in our DFT code, with a search for lower electronic states, 2 runs (147 to 160 atoms): 90 to 99 s each on 16 vCPUs (AMD EPYC).", "rev-vdW-DF2 force constants of an adsorbate by finite differences in our DFT code, 3 runs (160 atoms): 832 to 1,971 s each on 16 vCPUs (Intel Xeon)."]}